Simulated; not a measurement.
{"material": "amorphous SiO₂/largely crystalline HfO₂ with an oxide layer of 75% Te and 25% Zr", "family": "dipole layers between amorphous silica and largely crystalline hafnia", "design": {"dopant": "Te", "codopant": "Zr", "share": 25}, "added_cations_1e14_per_cm2": {"Te": 5.44, "Zr": 1.81}, "method": "Learned potentials made this structure. NEP89 quenched the two films, and PET-MAD relaxed them, and then, with every mass set to 25 u, melted the middle of the stack at 5000 K, held it at 3200 K for 4.5 ps, cooled it to 1400 K in 9 ps and then to 100 K, and relaxed it. r²SCAN at 500 eV (PAW, Γ point, dipole correction) then relaxed it for up to 12 steps, towards 0.12 eV/Å. Atoms tagged 0 stayed where the potentials put them, and those tagged 2 moved as one body. The undoped stacks' and crystalline oxides' values were calculated beforehand in the DFT code, with the same PAW files. A threshold shift is the vacuum step of a blank, which is the same stack with a layer of HfO₂, less this stack's.", "check_against_measurements": "This method missed its check: for six elements, differences between mean shifts were 0.32 V off, where 0.25 was allowed and predicting no change gives 0.44. That supports a large change's direction, and not its size. The other quantities are unchecked. No measured shift was compared for Te. No measured shift was compared for Zr.", "limits": "There is no silicon channel, gate metal or fixed charge, and the layer was put at the interface by hand. The potentials have no explicit long-range electrostatics. PET-MAD's energies favour large dipoles more than r²SCAN's do, so it probably exaggerates differences between layers. The slab's free faces can set its gap. The melt's height is fixed by an assumed volume for each oxide, which the added thickness mostly repeats.", "note": "This is one small glass. Its step scatters from glass to glass by 0.6 to 1.2 V, depending on the layer, so only the mean of many is a prediction. A state's shares are as the DFT code divides it among the atoms, and another division would give other shares.", "zero_of_the_shifts": "The blank only adds HfO₂ to HfO₂, which should shift nothing, yet its vacuum step lies 0.26 ± 0.05 V from that of the stack with no layer, for an unknown cause. So the zero of these shifts is unsure by about that much, and those from the blank were mostly more negative than the measured ones.", "threshold_shift_of_all_cells_V": {"mean": -0.697, "standard_error": 0.067, "cells": 126, "mean_from_the_stack_with_no_layer": -0.439}, "r2SCAN": {"vacuum_step_hafnia_less_silica_eV": -0.461, "slab_gap_eV": 3.363, "highest_filled_state_shares": {"O": 0.77, "Si": 0.01, "Hf": 0.03, "Te": 0.2, "Zr": 0.0}, "lowest_empty_state_shares": {"O": 0.45, "Si": 0.02, "Hf": 0.01, "Te": 0.51, "Zr": 0.0}, "threshold_shift_V": -0.961, "largest_force_left_eV_per_angstrom": 0.111, "dopants": {"Te": {"effective_coordination_number": 3.58, "oxygen_bond_angstrom": 1.945, "share_of_its_oxygens_on_Si": 0.35, "share_of_its_oxygens_on_Hf": 0.5}, "Zr": {"effective_coordination_number": 5.59, "oxygen_bond_angstrom": 2.084, "share_of_its_oxygens_on_Si": 0.09, "share_of_its_oxygens_on_Hf": 0.82}}, "Si_O_Si_bridges": 43, "oxygens_on_one_Si": 10, "O_O_bonds": 0}, "structure_from_the_learned_potentials": {"cell_angstrom": [10.5, 10.5, 30.0], "elements": "O O Si O O O O O O Si Si O Si Si Si O O O Si O O O Si O O O Si Si O O Si O O O Si O Si O O Si O O O O O Si O Si O Si Si O O Si Si Si O O O O O Si O O O O Si Si O O O O Hf Hf O Hf O O Hf O Hf O O Hf Hf O Hf O Hf O O O O O O Hf O O O O O Hf O Hf O O Hf Hf O O Hf O O O O O O O O O Hf O O O O Hf O O Hf Hf Hf O O Hf O Hf Hf O O O O O Hf O O Te Zr Te O Te O O O Te O O O O O O O Te Te O O O Zr O", "tags": "100001000111110101000100000111101001000111011101100111001001000100101010111212121111222121222211111122111121212122212122121122121111222222221122111111111111111111111111", "positions_angstrom": [[5.276, 4.505, 10.215], [2.27, 1.735, 8.489], [4.449, 5.534, 6.292], [8.019, 7.15, 5.299], [8.524, 3.012, 6.524], [0.055, 5.375, 10.56], [5.318, 6.712, 5.551], [0.569, 9.319, 8.739], [6.514, 10.289, 7.789], [2.774, 0.736, 9.688], [0.57, 10.037, 13.661], [5.772, 8.495, 9.817], [1.007, 3.506, 15.669], [0.818, 2.233, 12.689], [6.81, 8.898, 8.607], [1.577, 0.784, 18.98], [5.598, 1.404, 5.926], [8.321, 9.064, 9.243], [6.651, 0.181, 6.191], [6.735, 7.722, 7.497], [9.37, 0.597, 7.943], [2.396, 1.944, 12.575], [8.494, 4.187, 7.636], [1.124, 5.967, 8.415], [9.398, 8.479, 6.99], [2.342, 7.92, 7.268], [1.857, 1.486, 6.901], [9.875, 3.908, 10.329], [3.875, 1.586, 10.516], [1.261, 8.881, 12.69], [7.368, 3.33, 12.065], [7.057, 4.287, 8.337], [4.951, 6.034, 14.557], [2.818, 5.676, 6.198], [5.484, 4.293, 8.681], [0.725, 3.059, 14.094], [4.62, 2.615, 6.424], [8.17, 0.663, 5.754], [8.886, 5.684, 7.22], [5.079, 8.065, 11.242], [1.778, 10.491, 10.767], [4.596, 6.535, 11.52], [1.88, 10.378, 6.67], [3.725, 8.931, 11.514], [8.464, 3.998, 11.112], [1.392, 6.086, 9.999], [4.791, 5.529, 7.887], [2.103, 8.973, 11.314], [6.2, 8.399, 12.356], [1.972, 9.331, 7.903], [1.638, 6.504, 6.948], [1.347, 7.672, 15.578], [9.87, 9.342, 14.435], [4.105, 5.053, 11.146], [9.27, 1.555, 6.62], [6.573, 7.714, 5.877], [1.672, 7.605, 10.506], [0.367, 1.914, 6.342], [4.869, 4.063, 5.692], [6.387, 2.388, 11.187], [4.868, 2.918, 8.026], [9.285, 6.987, 6.338], [3.149, 9.836, 8.895], [6.75, 4.516, 13.001], [9.59, 3.572, 8.664], [6.321, 9.27, 5.405], [3.874, 2.191, 12.039], [9.541, 9.507, 8.246], [0.287, 2.895, 11.262], [3.066, 2.214, 6.104], [2.659, 5.165, 10.442], [0.346, 6.641, 5.946], [1.157, 4.5, 20.589], [4.626, 4.46, 20.376], [7.081, 4.632, 15.859], [3.017, 0.815, 23.164], [1.276, 5.768, 18.963], [8.267, 9.906, 22.685], [4.772, 9.796, 20.62], [6.516, 7.501, 24.698], [9.992, 6.94, 19.008], [3.222, 8.515, 17.89], [9.957, 5.958, 20.904], [4.95, 9.849, 17.31], [10.017, 6.062, 23.175], [3.013, 4.688, 24.648], [8.27, 3.398, 24.271], [0.889, 8.306, 19.465], [4.768, 8.649, 24.269], [7.976, 3.151, 18.59], [1.268, 7.178, 22.882], [4.766, 1.933, 22.878], [4.768, 7.18, 22.88], [3.015, 9.939, 24.632], [2.745, 3.382, 20.032], [8.176, 9.836, 20.61], [7.795, 7.461, 14.522], [6.316, 0.98, 17.127], [8.077, 5.681, 18.966], [5.553, 8.755, 18.899], [10.016, 7.5, 24.698], [3.017, 6.062, 23.175], [1.757, 0.057, 14.626], [9.557, 7.644, 15.446], [7.807, 2.094, 13.133], [6.42, 3.322, 20.668], [6.516, 6.065, 23.172], [1.422, 10.036, 20.485], [10.021, 2.248, 24.691], [6.548, 0.645, 20.902], [8.267, 8.652, 24.27], [4.73, 6.126, 19.178], [8.272, 4.657, 22.692], [1.271, 1.932, 22.873], [1.263, 9.904, 22.684], [3.917, 9.106, 15.584], [6.519, 9.944, 24.641], [6.473, 8.555, 21.136], [4.772, 9.905, 22.686], [10.022, 4.69, 24.649], [2.831, 7.164, 19.305], [3.017, 2.245, 24.698], [6.518, 5.778, 21.082], [10.007, 0.142, 21.005], [4.763, 4.654, 22.692], [4.766, 3.398, 24.273], [9.624, 6.266, 17.052], [6.518, 4.691, 24.643], [8.226, 4.312, 20.534], [2.954, 2.033, 18.353], [6.587, 7.183, 19.671], [3.096, 0.55, 21.145], [8.266, 7.181, 22.881], [10.019, 0.813, 23.165], [6.517, 2.251, 24.694], [1.267, 8.648, 24.269], [6.517, 0.815, 23.166], [3.02, 7.498, 24.701], [10.016, 9.942, 24.64], [8.268, 1.932, 22.878], [6.846, 10.254, 14.129], [10.008, 3.407, 20.491], [1.27, 3.397, 24.271], [1.267, 4.653, 22.69], [10.019, 3.578, 16.297], [8.125, 10.435, 16.858], [8.531, 4.482, 17.174], [2.21, 9.636, 16.322], [10.341, 6.274, 14.025], [5.661, 4.364, 14.613], [9.316, 8.87, 17.1], [8.474, 8.12, 19.65], [1.829, 4.947, 15.5], [6.178, 8.4, 14.37], [8.056, 0.248, 18.767], [1.956, 2.811, 16.772], [4.822, 3.192, 18.664], [2.968, 5.768, 21.042], [4.9, 1.322, 12.999], [3.153, 8.57, 20.66], [4.6, 0.624, 19.032], [1.685, 6.36, 14.247], [6.654, 0.703, 12.386], [6.744, 9.061, 16.485], [3.385, 0.652, 16.848], [4.033, 3.841, 12.25], [6.373, 1.913, 19.091], [0.031, 0.823, 12.831]]}, "structure_after_r2SCAN": {"cell_angstrom": [10.5, 10.5, 30.0], "elements": "O O Si O O O O O O Si Si O Si Si Si O O O Si O O O Si O O O Si Si O O Si O O O Si O Si O O Si O O O O O Si O Si O Si Si O O Si Si Si O O O O O Si O O O O Si Si O O O O Hf Hf O Hf O O Hf O Hf O O Hf Hf O Hf O Hf O O O O O O Hf O O O O O Hf O Hf O O Hf Hf O O Hf O O O O O O O O O Hf O O O O Hf O O Hf Hf Hf O O Hf O Hf Hf O O O O O Hf O O Te Zr Te O Te O O O Te O O O O O O O Te Te O O O Zr O", "tags": "100001000111110101000100000111101001000111011101100111001001000100101010111212121111222121222211111122111121212122212122121122121111222222221122111111111111111111111111", "positions_angstrom": [[5.224, 4.503, 10.205], [2.27, 1.735, 8.489], [4.449, 5.534, 6.292], [8.019, 7.15, 5.299], [8.524, 3.012, 6.524], [-0.022, 5.431, 10.542], [5.318, 6.712, 5.551], [0.569, 9.319, 8.739], [6.514, 10.289, 7.789], [2.746, 0.735, 9.693], [0.313, 10.059, 13.541], [5.749, 8.526, 9.798], [0.604, 3.591, 15.626], [0.67, 2.251, 12.667], [6.81, 8.898, 8.607], [1.081, 0.881, 18.935], [5.598, 1.404, 5.926], [8.321, 9.058, 9.235], [6.651, 0.181, 6.191], [6.735, 7.722, 7.497], [9.37, 0.597, 7.943], [2.267, 2.01, 12.625], [8.494, 4.187, 7.636], [1.124, 5.967, 8.415], [9.398, 8.479, 6.99], [2.342, 7.92, 7.268], [1.857, 1.486, 6.901], [9.817, 3.95, 10.331], [3.79, 1.617, 10.553], [1.152, 8.924, 12.658], [7.293, 3.4, 12.088], [7.057, 4.287, 8.337], [4.682, 6.14, 14.342], [2.818, 5.676, 6.198], [5.484, 4.293, 8.681], [0.43, 3.057, 14.059], [4.62, 2.615, 6.424], [8.17, 0.663, 5.754], [8.886, 5.684, 7.22], [5.021, 8.11, 11.214], [1.722, 10.506, 10.742], [4.544, 6.575, 11.424], [1.88, 10.378, 6.67], [3.655, 8.962, 11.494], [8.414, 4.032, 11.129], [1.341, 6.104, 10.002], [4.791, 5.529, 7.887], [2.034, 8.995, 11.31], [6.095, 8.47, 12.356], [1.972, 9.331, 7.903], [1.638, 6.504, 6.948], [0.951, 7.727, 15.537], [9.553, 9.32, 14.165], [4.048, 5.086, 11.112], [9.27, 1.555, 6.62], [6.573, 7.714, 5.877], [1.624, 7.618, 10.505], [0.367, 1.914, 6.342], [4.869, 4.063, 5.692], [6.344, 2.447, 11.182], [4.868, 2.918, 8.026], [9.285, 6.987, 6.338], [3.149, 9.836, 8.895], [6.64, 4.594, 12.99], [9.59, 3.572, 8.664], [6.321, 9.27, 5.405], [3.739, 2.241, 12.066], [9.541, 9.507, 8.246], [0.248, 2.95, 11.227], [3.066, 2.214, 6.104], [2.59, 5.168, 10.437], [0.346, 6.641, 5.946], [0.677, 4.61, 20.549], [4.152, 4.598, 20.341], [6.684, 4.845, 15.842], [2.518, 0.928, 23.113], [0.794, 5.884, 18.934], [7.767, 10.02, 22.634], [4.281, 9.919, 20.574], [6.016, 7.615, 24.647], [9.518, 7.047, 19.023], [2.743, 8.664, 17.885], [9.462, 6.076, 20.884], [4.488, 9.984, 17.265], [9.517, 6.176, 23.124], [2.513, 4.802, 24.598], [7.77, 3.511, 24.22], [0.401, 8.424, 19.436], [4.268, 8.763, 24.218], [7.49, 3.296, 18.517], [0.768, 7.292, 22.832], [4.266, 2.046, 22.827], [4.268, 7.294, 22.829], [2.515, 10.052, 24.581], [2.25, 3.491, 20.013], [7.682, 9.976, 20.544], [7.395, 7.535, 14.597], [5.817, 1.143, 17.059], [7.617, 5.811, 18.932], [5.094, 8.89, 18.847], [9.516, 7.614, 24.647], [2.517, 6.175, 23.124], [1.36, 0.156, 14.61], [9.191, 7.786, 15.411], [7.689, 2.164, 13.174], [5.945, 3.438, 20.625], [6.016, 6.178, 23.121], [0.924, 10.15, 20.446], [9.521, 2.361, 24.641], [6.056, 0.767, 20.844], [7.767, 8.766, 24.219], [4.24, 6.264, 19.14], [7.772, 4.77, 22.641], [0.771, 2.046, 22.822], [0.763, 10.018, 22.634], [3.467, 9.215, 15.583], [6.02, 10.058, 24.59], [5.991, 8.666, 21.09], [4.273, 10.019, 22.635], [9.522, 4.804, 24.598], [2.348, 7.282, 19.274], [2.517, 2.358, 24.647], [6.016, 5.894, 21.019], [9.507, 0.262, 20.951], [4.263, 4.768, 22.642], [4.267, 3.511, 24.222], [9.19, 6.436, 17.046], [6.018, 4.805, 24.592], [7.739, 4.437, 20.494], [2.473, 2.133, 18.363], [6.111, 7.318, 19.621], [2.608, 0.669, 21.081], [7.766, 7.295, 22.83], [9.519, 0.927, 23.114], [6.017, 2.364, 24.643], [0.768, 8.762, 24.218], [6.017, 0.929, 23.115], [2.52, 7.612, 24.65], [9.517, 10.056, 24.589], [7.769, 2.046, 22.827], [6.636, 10.338, 14.132], [9.518, 3.54, 20.407], [0.77, 3.51, 24.22], [0.768, 4.766, 22.639], [9.586, 3.736, 16.169], [7.636, 10.66, 16.771], [8.134, 4.625, 17.138], [1.765, 9.748, 16.313], [9.923, 6.312, 14.001], [5.404, 4.494, 14.503], [8.845, 9.118, 16.904], [7.993, 8.282, 19.548], [1.452, 5.01, 15.422], [5.853, 8.536, 14.349], [7.554, 0.396, 18.687], [1.474, 2.922, 16.795], [4.331, 3.333, 18.647], [2.477, 5.89, 20.991], [4.808, 1.417, 13.002], [2.673, 8.681, 20.628], [4.122, 0.759, 18.986], [1.256, 6.43, 14.199], [6.553, 0.794, 12.39], [6.278, 9.25, 16.413], [2.891, 0.77, 16.82], [3.939, 3.889, 12.232], [5.886, 2.058, 19.045], [-0.131, 0.842, 12.649]]}, "run_times": ["melt and quench of 2 cells with the learned potential PET-MAD, 64 runs (168 atoms): 2,189 to 7,628 s each on 4 vCPUs (AMD EPYC, Intel Xeon).", "r²SCAN relaxation, 128 runs (168 atoms): 124 to 956 s each on 16 vCPUs (AMD EPYC, Intel Xeon).", "HSE06 single point, 3 runs (168 atoms): 392 to 545 s each on 16 vCPUs (AMD EPYC)."]}